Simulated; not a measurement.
{"formula": "Li4Ba3P4", "space_group": "Immm", "property": "spin–orbit splittings at the band edges", "method": {"name": "r²SCAN with spin–orbit coupling", "program": "dft", "known_error": "In our tests on 11 semiconductors with no atom heavier than tellurium, r²SCAN's split-off energies were typically 5% under the measured ones (in Carrier and Wei, arXiv:cond-mat/0403409), while its gaps are usually too narrow, and its spin splittings have had only one test against measurement (Sakano et al., arXiv:1205.3005)."}, "notes": ["The bands, and so the gap, were made self-consistent with spin–orbit coupling, with no atom moved.", "The crystal has an inversion, which with time reversal keeps every level twofold, so no band's spins are split.", "Coordinates of k are in the reciprocal axes of the conventional cell."], "structure": {"cell": {"a": 4.597, "b": 6.99, "c": 15.492}, "sites": [["Li", "8l", 0, 0.3048, 0.3198], ["Ba", "2a", 0, 0, 0], ["Ba", "4j", 0.5, 0, 0.3693], ["P", "4h", 0, 0.161, 0.5], ["P", "4i", 0, 0, 0.2123]], "relaxed_in": "r²SCAN", "starting_structure": "a calculated one from the Alexandria database"}, "values": {"r²SCAN_gap_without_the_coupling_eV": 0.58, "r²SCAN_gap_with_the_coupling_eV": 0.57, "valence_top_at": "near k = (0, 0.47, 0.03)", "conduction_bottom_at": "zone-boundary point k = (0, 0.5, 0.5)", "valence_spin_splitting_meV": 0, "valence_spin_splitting_coefficient_α_eV_Å": 0, "conduction_spin_splitting_meV": 0, "conduction_spin_splitting_coefficient_α_eV_Å": 0}, "ground_state": {"method": "r²SCAN", "program": "dft", "energy_above_hull_meV_per_atom": 0, "magnetic_order": "none"}, "notes_on_the_results": {"notes": ["Without the coupling, neither edge is a threefold level that lies clear of the other bands, so no split-off energy is given.", "The remaining notes are on the crystal's structure and ground state.", "At its size, the gap in r²SCAN is typically 20 to 40% too narrow, by our tests, and can be under half the real one."]}, "run_times": {"this_property": ["r²SCAN+SOC single point with band energies (11 atoms, 60 k-points, with a search for the band edges over many further k-points): 18 s on 16 vCPUs (Intel Xeon)."]}}